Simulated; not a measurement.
{"formula": "Mg4PdAg2In", "space_group": "R-3m", "property": "plasma frequency and Fermi velocity", "method": {"name": "r²SCAN", "program": "The DFT code and BoltzTraP2 26.3.1", "known_error": "In our tests on 28 metals, its plasma frequencies missed the measured ones by 13% in the median and were mostly too high, most of all in the magnets Fe and FeSn, at 1.7 and 2.6 times the measured."}, "notes": ["BoltzTraP2 interpolated the bands from 396 irreducible k-points. The sums over the Fermi surface are at 300 K, without spin–orbit coupling. The plasma frequency is Drude's, unscreened. All electrons are taken to have one mean free path λ, which isn't calculated. Correlations that make electrons heavier are left out."], "values": {"plasma_frequency_eV": 7.28, "rms_fermi_velocity_1e5_m_per_s": 11.7, "resistivity_times_mean_free_path_1e-16_ohm_m2": 11.1, "lowest_plasma_frequency_eV": 6.98, "highest_plasma_frequency_eV": 7.42, "resistivity_times_mean_free_path_along_best_axis_1e-16_ohm_m2": 10.7, "resistivity_times_mean_free_path_along_worst_axis_1e-16_ohm_m2": 12.2}, "structure": {"cell": {"a": 4.681, "c": 23.27}, "sites": [["Mg", "6c", 0, 0, 0.1165], ["Mg", "6c", 0, 0, 0.3688], ["Pd", "3a", 0, 0, 0], ["Ag", "6c", 0, 0, 0.2496], ["In", "3b", 0, 0, 0.5]], "relaxed_in": "r²SCAN", "starting_structure": "a calculated one from the Alexandria database"}, "ground_state": {"method": "r²SCAN", "program": "dft", "energy_above_hull_meV_per_atom": 22, "magnetic_order": "none"}, "notes_on_the_results": {"notes": ["The plasma frequency is 7.42 eV in the ab plane and 6.98 along c, with a root mean square of 7.28. On their own k-mesh, these sums have 0.27 states per eV and atom at the Fermi level.", "The resistivity times λ is 10.7 × 10⁻¹⁶ Ω m² in the ab plane and 12.2 along c, with a harmonic mean of 11.1."]}, "run_times": {"this_property": ["r²SCAN single point with band energies, 2 runs (8 atoms, 338 k-points): 15 s (bands at 58 k-points) and 20 s (bands at 144 k-points) on 4 vCPUs (AMD EPYC).", "r²SCAN single point with band energies, 3 runs (8 atoms, 338 k-points): from 11 s (bands at 320 k-points) to 12 s (bands at 396 k-points) on 16 vCPUs (AMD EPYC), summing to 34 s.", "BoltzTraP2, band interpolation and Boltzmann transport, 3 runs (8 atoms, 5 bands): from 14 s (58 irreducible k-points) to 19 s (396 irreducible k-points) on 4 vCPUs (AMD EPYC), summing to 50 s.", "Together these used 15 vCPU-minutes."]}}